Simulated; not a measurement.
{"what": "the Al 2p, Mo 3d and O 1s XPS lines at a defect", "defect": "Al in place of Mo", "place": "in the electrode's outer plane at interface 1", "stack": "monoclinic HfO₂(010) between Mo(110) electrodes", "model": "The clean cell has 243 atoms and an area of 107 Å², with sides of 10.6 and 10.2 Å. It repeats the electrode and the oxide with no vacuum, so it's a shorted capacitor with two interfaces, whose outer planes of metal are 21.0 Å apart. The electrode is 5 atomic planes of bcc Mo(110). It's strained by +2.5% and −1.0% in the plane, to fit the oxide, which has r²SCAN's lattice. The oxide has its exact formula, with no further oxygen for the electrode. From interface 1 to 2, its planes of 8 cations have 8, 16, 16, 16, 16, 16, 16 and 8 O atoms before, between and after them. The learned potential PET-MAD annealed its faces from 2200 K, with springs that kept the electrode whole and the layers from mixing. r²SCAN took the lowest of 3 such stacks, tried 14 local disturbances on it (none of the last round lowered it by over 0.06 eV), and relaxed its atoms and period. It is one model, and a real interface has many structures.", "method": "XPS binding energies by ΔSCF in VASP 6.6.1, with plane waves to 420 eV and PAW potentials, in the meta-GGA r²SCAN, the meta-GGA LAK and the GGA PBEsol, each self-consistent. A binding energy is the total energy with one core electron taken from one atom, less the ground state's, with the atoms held. The valence electrons relax about the hole. The hole is spherical and has no spin, and the other core electrons are frozen, so there are no multiplets, spin–orbit splittings, satellites or widths. The structures were relaxed beforehand in our DFT code's r²SCAN. The runs have the one k-point (¼, ¼, 0), 0.2 eV of Gaussian smearing and no spin. The electron goes to the Fermi level, so the cell stays neutral. The hole's periodic images are removed by this study's own model of a Gaussian charge between grounded plates, with the oxide's calculated optical permittivity. The metal's electrons screen the hole, partly on its own atom, whose gain is counted in the bands within about 1 eV of the Fermi level. Holes are made only in the metal and within about 5.5 Å of it, since in so small a cell a further one and its images can pull the oxide's conduction band down to the Fermi level. The defect has the lowest form that a search found near its site, from starts that were built by rule or proposed by learned potentials. It's named as it was built, and its bonds show what it became. Only a few of the added and near atoms have a hole. Most near ones were picked for a bond to an added atom or for the largest change of their potential in our DFT code, so they aren't typical. The Fermi level sets its charge. Its own images are removed by that model too, with the static permittivity and a charge that is fitted to the far atoms' levels. The PAW files are Al_GW, Hf_sv_GW, Mo_sv and O. Where mixing didn't settle, a run went on by direct minimisation, and any error from FEXCP is that first try's.", "known_errors": "Against measurements, this study's HSE06 values (r²SCAN's at metals) were off on average by 0.32 eV (28.4%) in 55 shifts of atoms at interfaces or defects (with the right sign in 50 of the 51 of 0.3 eV or more), 0.33 eV (12.1%) in 16 shifts between layers (with the right sign in 16 of the 16 of 0.3 eV or more) and 0.42 eV (42% of a typical shift of 1 eV) in 38 lines counted from another element's or from a metal's Fermi level. Our marks are 25% with nine right signs in ten for each of the first two groups, and 0.5 eV for the third. By those, the first misses. Without GeO₂'s values, whose miss led us to change Ge's PAW file, the first group was 0.29 eV (26.6%) off, and the first misses. 49 more measured values have no calculated one. A measured peak's assignment to a bonding is itself often inferred, and some were measured on another shell, as Ga's and Ge's 3d. Of the shifts in the first two groups, O's 12 were 0.50 eV (32.1%) off. As a test of the frozen core, HSE06's shifts between gas molecules were set against all-electron ΔSCF in PySCF: Al 2p was, on average over 2 shifts, 0.15 eV (12%) off; Mo 3d was, in one shift, 0.33 eV (7%) too large; O 1s was, on average over 15 shifts, 0.02 eV (1%) off. The oxide's binding energies include this model's interface dipole, and are probably too high: against 18 measurements, such stacks' barriers for electrons in our DFT code's HSE06 were 0.8 eV off on average (25%) with oxidised interfaces and 1.3 eV (42%) with stoichiometric ones, mostly too low. In r²SCAN, in two stacks on Ru, a 4 × 4 mesh of k-points lowered the metal's line by 0.12 to 0.13 eV, which can be most of a metal atom's shift, and six of the oxide's by up to 0.06 eV (6% of a shift of 1 eV). In four stacks, twice the area moved eight of the oxide's lines by −0.07 to +0.12 eV. It raised most those whose hole draws part of an electron into the oxide, as happens where the barrier is low. ", "conventions": "A shift is positive where the binding energy is higher, and counts from a layer's mean line in the clean stack: Mo 3d from that of the electrode and O 1s from that of the monoclinic HfO₂(010). A mean line is that of the layer's regular inner atoms, with their mean initial state and the mean screening of up to three of them. In the oxide they are those 3 to 5.5 Å from the metal, which screens them more than it would a thick film, and so unevenly that this zero is uncertain by a few tenths of an eV. A shift's initial-state part is that of the core's Kohn–Sham level in the ground state, and its final-state part is the rest, which comes from how the hole is screened. Each binding energy is calculated as a difference from the same line in a gas, and put on an absolute scale by the measured Al 2p at 79.33 eV in Al(C₅H₇O₂)₃ (as given in Schaaf, Lawrence Berkeley Laboratory preprint LBL-4176, 1975, on an old scale that is probably about 0.2 eV low), Mo 3d₅/₂ at 233.9 eV in Mo(C₅H₅)₂H₂ (as given in Wiebelhaus, Inorg. Chem.) and O 1s at 539.9 eV in H₂O (as given in Huang, J. Chem. Theory Comput., 20, 7990, 2024). A shift uses no measured value. Bader charges are our DFT code's, in r²SCAN, without the hole. Atoms keep their numbers in the clean stack. A depth counts from the plane that divides two layers, which an interface's own atoms can lie on either side of. Added atoms follow the last. A change is an atom's binding energy with the defect, less its own in the clean stack. Places in Å count from the defect's centre, with z across the layers.", "mean_lines_of_the_clean_stack": [{"line": "Mo 3d", "layer": "electrode", "inner_atoms": 15, "of_which_a_hole_counts_in_the_mean": 1, "shift_eV": "the zero", "Mo 3d₅/₂ binding energy from the Fermi level, eV": {"r²SCAN": 228.13, "LAK": 228.18, "PBEsol": 228.18}, "standard_deviation_of_their_initial_state_shifts_in_PBEsol_eV": 0.02}, {"line": "O 1s", "layer": "monoclinic HfO₂(010)", "inner_atoms": 32, "of_which_a_hole_counts_in_the_mean": 3, "shift_eV": "the zero", "O 1s binding energy from the Fermi level, eV": {"r²SCAN": 531.12, "LAK": 531.06, "PBEsol": 531.22}, "standard_deviation_of_their_initial_state_shifts_in_PBEsol_eV": 0.32, "part of the line that is screening by the other layers, in the continuum model, eV": -0.31}], "the_same_atoms_in_the_clean_stack": [{"atom": "Mo63", "place": "in the electrode's outer plane at interface 1", "bonds_angstrom": {"O83": 2.24, "Mo72": 2.658, "Mo62": 2.659, "Mo59": 2.687, "Mo75": 2.716, "Mo51": 2.836, "Mo66": 3.064, "Mo60": 3.154, "Mo74": 3.2, "Mo67": 3.24, "Mo50": 3.245}, "bader_charge": 0.09, "Mo 3d shift, eV": {"r²SCAN": 0.1, "LAK": 0.1, "PBEsol": 0.08}, "parts_of_PBEsol's_shift_eV": {"initial_state": 0.2, "final_state": -0.12}, "Mo 3d₅/₂ binding energy from the Fermi level, eV": {"r²SCAN": 228.23, "LAK": 228.28, "PBEsol": 228.26}}, {"atom": "O81", "place": "1.7 Å into the monoclinic HfO₂(010) from the electrode's outer plane at interface 1", "bonds_angstrom": {"Hf89": 2.08, "Hf85": 2.104, "Mo72": 2.162, "Mo73": 2.261}, "bader_charge": -1.33, "O 1s shift, eV": {"r²SCAN": -0.38, "LAK": -0.45, "PBEsol": -0.25}, "parts_of_PBEsol's_shift_eV": {"initial_state": 0.36, "final_state": -0.61}, "O 1s binding energy from the Fermi level, eV": {"r²SCAN": 530.74, "LAK": 530.61, "PBEsol": 530.97}, "its_gain_of_electrons_with_the_hole_in_r²SCAN": -0.03}], "with_the_defect": [{"place": "in the electrode's outer plane at interface 1", "new_bonds_angstrom": {"Mo46–Al244": 2.73, "Mo51–Al244": 3.03, "Mo55–Al244": 3.14, "Mo60–Al244": 2.72, "Mo63–Al244": 2.71, "Mo67–Al244": 2.78, "Mo68–Al244": 3.05, "Mo75–Al244": 3.1, "O81–Al244": 1.93}, "atoms_with_a_hole": [{"atom": "Al244", "which": "added", "place": "in the electrode's outer plane at interface 1", "bonds_angstrom": {"O81": 1.93, "Mo63": 2.706, "Mo60": 2.716, "Mo46": 2.731, "Mo67": 2.783, "Mo51": 3.029, "Mo68": 3.045, "Mo75": 3.103, "Mo55": 3.139}, "bader_charge": 1.15, "Al 2p binding energy from the Fermi level, eV": {"r²SCAN": 72.95, "LAK": 72.88, "PBEsol": 73.17}}, {"atom": "Mo63", "which": "bonded to the added Al", "place": "in the electrode's outer plane at interface 1", "bonds_angstrom": {"O83": 2.234, "Mo75": 2.651, "Mo62": 2.653, "Mo59": 2.704, "Al244": 2.706, "Mo51": 2.836, "Mo66": 3.071, "Mo74": 3.187, "Mo60": 3.226, "Mo50": 3.26, "Mo67": 3.32}, "bader_charge": -0.18, "Mo 3d shift, eV": {"r²SCAN": -0.06, "LAK": -0.05, "PBEsol": -0.07}, "parts_of_PBEsol's_shift_eV": {"initial_state": 0.04, "final_state": -0.11}, "Mo 3d₅/₂ binding energy from the Fermi level, eV": {"r²SCAN": 228.08, "LAK": 228.13, "PBEsol": 228.11}, "change_eV": {"r²SCAN": -0.16, "LAK": -0.15, "PBEsol": -0.15}, "parts_of_PBEsol's_change_eV": {"initial_state": -0.16, "final_state": 0.01}}, {"atom": "O81", "which": "bonded to the added Al", "place": "1.6 Å into the monoclinic HfO₂(010) from the electrode's outer plane at interface 1", "bonds_angstrom": {"Al244": 1.93, "Hf89": 2.098, "Hf85": 2.163, "Mo73": 2.328}, "bader_charge": -1.52, "O 1s shift, eV": {"r²SCAN": -0.16, "LAK": -0.21, "PBEsol": -0.09}, "parts_of_PBEsol's_shift_eV": {"initial_state": 0.44, "final_state": -0.53}, "O 1s binding energy from the Fermi level, eV": {"r²SCAN": 530.96, "LAK": 530.85, "PBEsol": 531.12}, "its_gain_of_electrons_with_the_hole_in_r²SCAN": -0.01, "change_eV": {"r²SCAN": 0.22, "LAK": 0.24, "PBEsol": 0.15}, "parts_of_PBEsol's_change_eV": {"initial_state": 0.08, "final_state": 0.07}}], "near_atoms_angstrom": {"Al244": [0.0, 0.0, 0.0], "O81": [0.31, 1.11, 1.55], "Mo63": [-0.13, -2.7, 0.16], "Mo60": [1.27, -0.99, -2.18], "Mo46": [-1.19, 1.04, -2.23], "Mo73": [0.33, 2.74, -0.12], "Mo67": [-2.71, -0.62, -0.05], "Hf89": [0.28, -0.44, 2.96], "Mo51": [-1.44, -1.62, -2.11], "Mo68": [2.96, 0.7, -0.04], "Mo75": [2.41, -1.96, 0.0], "Mo55": [1.5, 1.7, -2.17], "Mo61": [-2.46, 2.0, -0.14], "Hf85": [1.76, 2.42, 2.47], "O93": [1.97, 0.61, 3.47], "O79": [-2.0, 3.23, 1.56], "O76": [3.81, -1.05, 1.53]}, "PBEsol's initial-state changes of the near atoms' lines, with no hole, eV": {"O81 1s": 0.08, "Mo63 3d": -0.16, "Mo60 3d": -0.1, "Mo46 3d": -0.11, "Mo73 3d": -0.13, "Mo67 3d": -0.14, "Hf89 4f": 0.16, "Mo51 3d": 0.03, "Mo68 3d": 0.02, "Mo75 3d": -0.02, "Mo55 3d": 0.04, "Mo61 3d": 0.02, "Hf85 4f": 0.02, "O93 1s": -0.02, "O79 1s": 0.03, "O76 1s": 0.14}}], "agreement_of_the_functionals_on_the_changes": {"margin": 0.1, "all methods": {"on_each_atom's_sign": {"agree": 2, "disagree": 0}, "on_each_pair's_order": {"agree": 1, "disagree": 0}}, "LAK against r²SCAN": {"on_each_atom's_sign": {"agree": 2, "disagree": 0}, "on_each_pair's_order": {"agree": 1, "disagree": 0}, "mean_difference": 0.015, "mean_absolute_difference_as_percent_of_the_mean_size": 7.9, "mean_absolute_difference_in_changes_between_atoms_as_percent_of_their_mean_size": 2.6}, "PBEsol against r²SCAN": {"on_each_atom's_sign": {"agree": 2, "disagree": 0}, "on_each_pair's_order": {"agree": 1, "disagree": 0}, "mean_difference": -0.03, "mean_absolute_difference_as_percent_of_the_mean_size": 21.1, "mean_absolute_difference_in_changes_between_atoms_as_percent_of_their_mean_size": 21.1}}, "median minutes for one hole on 32 CPUs, with each functional starting from the last one's orbitals": {"PBEsol": 15.2, "r²SCAN": 8.9, "LAK": 12.6}, "run_times": ["single points of the ground state in VASP, in PBEsol, then r²SCAN, then LAK, 2 runs (243 atoms): 2,279 to 4,722 s each on 32 vCPUs (AMD EPYC).", "single points with a core hole in VASP, in PBEsol, then r²SCAN, then LAK, 9 runs (243 atoms): 1,408 to 5,281 s each on 32 vCPUs (AMD EPYC, Intel Xeon)."]}